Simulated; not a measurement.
{"series": "Core levels after a step on hydroxylated anatase TiO₂(001), with 4.7 terminal OH per nm²: a precursor of Ti binds at O–H and loses OMe as MeOH", "what_changes": "the rest of the precursor", "about": "These values are gathered from the members' own records, and the series may have further members that aren't given here. A pair of members is compared in the methods that have both. The methods disagree on it if two put it in opposite orders, each by more than any stated margin, and it's otherwise too close to tell if one is within that margin. Signs are counted likewise. A percentage is null where the mean size is within the margin. Agreement between methods doesn't show that they're right.", "quantities": [{"quantity": "Ti 2p3/2 binding energy from the clean face's vacuum level, in eV", "methods_and_checks": ["Plane-wave PAW DFT in VASP 6.6.1, as the difference of total energies with and without a core hole, corrected on a surface for the hole's periodic images. Each functional takes the same structure, which r²SCAN+rVV10 in our DFT code relaxed, mostly from a learned potential's proposal. Each element's binding energies are tied to one measured line, so the functionals' agreement on their size shows little, and it's their changes between members that test them. The runs have a frozen core, and on our test molecules r²SCAN's 2p shifts of Al, Si, P and S were on average 6 to 7% larger than all-electron PySCF's, by up to 0.6 eV, and some metals' were off by as large a share or more. A small shift whose initial- and final-state parts nearly cancel can be off by a larger one. A member with unlike atoms of an element gives the sort that its note names. Unless the quantity names an element, that atom can be of another element from one member to the next, as the one that binds comes first. Outside metals each face has its own zero, its vacuum level, so a change of binding energy between faces includes that of their potentials, and spectra wouldn't show it as it stands. Members can differ in their site and coverage, and their own records have the known errors."], "members": [{"member": "Ti(C₅Me₅)(OMe)₃", "note": "2p3/2 of Ti in C12H21O2Ti, bonded to 2 O and 5 C, and to O of the surface; its sort is unchecked against measurements", "r²SCAN": 461.95, "HSE06": 461.96, "PBEsol": 461.7}, {"member": "Ti(OMe)₄ monomer", "note": "2p3/2 of Ti in C3H9O3Ti, bonded to 3 O, and to 2 O of the surface; its sort is unchecked against measurements", "r²SCAN": 463.07, "HSE06": 463.3, "PBEsol": 462.66}], "agreement": {"margin": 0.1, "all methods": {"on_each_member's_sign": {"agree": 2, "disagree": 0}, "on_each_pair's_order": {"agree": 1, "disagree": 0}}, "HSE06 against r²SCAN": {"on_each_member's_sign": {"agree": 2, "disagree": 0}, "on_each_pair's_order": {"agree": 1, "disagree": 0}, "mean_difference": 0.12, "mean_absolute_difference_as_percent_of_the_mean_size": 0.0, "mean_absolute_difference_in_changes_between_members_as_percent_of_their_mean_size": 19.6}, "PBEsol against r²SCAN": {"on_each_member's_sign": {"agree": 2, "disagree": 0}, "on_each_pair's_order": {"agree": 1, "disagree": 0}, "mean_difference": -0.33, "mean_absolute_difference_as_percent_of_the_mean_size": 0.1, "mean_absolute_difference_in_changes_between_members_as_percent_of_their_mean_size": 14.3}}}, {"quantity": "O 1s binding energy from the clean face's vacuum level, in eV", "methods_and_checks": ["Plane-wave PAW DFT in VASP 6.6.1, as the difference of total energies with and without a core hole, corrected on a surface for the hole's periodic images. Each functional takes the same structure, which r²SCAN+rVV10 in our DFT code relaxed, mostly from a learned potential's proposal. Each element's binding energies are tied to one measured line, so the functionals' agreement on their size shows little, and it's their changes between members that test them. The runs have a frozen core, and on our test molecules r²SCAN's 2p shifts of Al, Si, P and S were on average 6 to 7% larger than all-electron PySCF's, by up to 0.6 eV, and some metals' were off by as large a share or more. A small shift whose initial- and final-state parts nearly cancel can be off by a larger one. A member with unlike atoms of an element gives the sort that its note names. Unless the quantity names an element, that atom can be of another element from one member to the next, as the one that binds comes first. Outside metals each face has its own zero, its vacuum level, so a change of binding energy between faces includes that of their potentials, and spectra wouldn't show it as it stands. Members can differ in their site and coverage, and their own records have the known errors."], "members": [{"member": "Ti(C₅Me₅)(OMe)₃", "note": "1s of O in C12H21O2Ti, bonded to C and Ti; its sort is unchecked against measurements", "r²SCAN": 536.4, "HSE06": 536.37, "PBEsol": 536.51}, {"member": "Ti(OMe)₄ monomer", "note": "1s of O in C3H9O3Ti, bonded to C and Ti, and to Ti of the surface; its sort is unchecked against measurements", "r²SCAN": 537.2, "HSE06": 537.29, "PBEsol": 537.25}], "agreement": {"margin": 0.1, "all methods": {"on_each_member's_sign": {"agree": 2, "disagree": 0}, "on_each_pair's_order": {"agree": 1, "disagree": 0}}, "HSE06 against r²SCAN": {"on_each_member's_sign": {"agree": 2, "disagree": 0}, "on_each_pair's_order": {"agree": 1, "disagree": 0}, "mean_difference": 0.03, "mean_absolute_difference_as_percent_of_the_mean_size": 0.0, "mean_absolute_difference_in_changes_between_members_as_percent_of_their_mean_size": 15.0}, "PBEsol against r²SCAN": {"on_each_member's_sign": {"agree": 2, "disagree": 0}, "on_each_pair's_order": {"agree": 1, "disagree": 0}, "mean_difference": 0.08, "mean_absolute_difference_as_percent_of_the_mean_size": 0.0, "mean_absolute_difference_in_changes_between_members_as_percent_of_their_mean_size": 7.5}}}, {"quantity": "C 1s binding energy from the clean face's vacuum level, in eV", "methods_and_checks": ["Plane-wave PAW DFT in VASP 6.6.1, as the difference of total energies with and without a core hole, corrected on a surface for the hole's periodic images. Each functional takes the same structure, which r²SCAN+rVV10 in our DFT code relaxed, mostly from a learned potential's proposal. Each element's binding energies are tied to one measured line, so the functionals' agreement on their size shows little, and it's their changes between members that test them. The runs have a frozen core, and on our test molecules r²SCAN's 2p shifts of Al, Si, P and S were on average 6 to 7% larger than all-electron PySCF's, by up to 0.6 eV, and some metals' were off by as large a share or more. A small shift whose initial- and final-state parts nearly cancel can be off by a larger one. A member with unlike atoms of an element gives the sort that its note names. Unless the quantity names an element, that atom can be of another element from one member to the next, as the one that binds comes first. Outside metals each face has its own zero, its vacuum level, so a change of binding energy between faces includes that of their potentials, and spectra wouldn't show it as it stands. Members can differ in their site and coverage, and their own records have the known errors."], "members": [{"member": "Ti(C₅Me₅)(OMe)₃", "note": "1s of C in C12H21O2Ti, bonded to 3 H and O; its sort is unchecked against measurements", "r²SCAN": 291.45, "HSE06": 291.48, "PBEsol": 291.37}, {"member": "Ti(OMe)₄ monomer", "note": "1s of C in C3H9O3Ti, bonded to 3 H and O; its sort is unchecked against measurements", "r²SCAN": 291.75, "HSE06": 291.82, "PBEsol": 291.62}], "agreement": {"margin": 0.1, "all methods": {"on_each_member's_sign": {"agree": 2, "disagree": 0}, "on_each_pair's_order": {"agree": 1, "disagree": 0}}, "HSE06 against r²SCAN": {"on_each_member's_sign": {"agree": 2, "disagree": 0}, "on_each_pair's_order": {"agree": 1, "disagree": 0}, "mean_difference": 0.05, "mean_absolute_difference_as_percent_of_the_mean_size": 0.0, "mean_absolute_difference_in_changes_between_members_as_percent_of_their_mean_size": 13.3}, "PBEsol against r²SCAN": {"on_each_member's_sign": {"agree": 2, "disagree": 0}, "on_each_pair's_order": {"agree": 1, "disagree": 0}, "mean_difference": -0.105, "mean_absolute_difference_as_percent_of_the_mean_size": 0.0, "mean_absolute_difference_in_changes_between_members_as_percent_of_their_mean_size": 16.7}}}, {"quantity": "shift from the substrate's own line, of a surface atom that the species has changed, in eV", "methods_and_checks": ["Plane-wave PAW DFT in VASP 6.6.1, as the difference of total energies with and without a core hole, corrected on a surface for the hole's periodic images. Each functional takes the same structure, which r²SCAN+rVV10 in our DFT code relaxed, mostly from a learned potential's proposal. Each element's binding energies are tied to one measured line, so the functionals' agreement on their size shows little, and it's their changes between members that test them. The runs have a frozen core, and on our test molecules r²SCAN's 2p shifts of Al, Si, P and S were on average 6 to 7% larger than all-electron PySCF's, by up to 0.6 eV, and some metals' were off by as large a share or more. A small shift whose initial- and final-state parts nearly cancel can be off by a larger one. A member with unlike atoms of an element gives the sort that its note names. Unless the quantity names an element, that atom can be of another element from one member to the next, as the one that binds comes first. Outside metals each face has its own zero, its vacuum level, so a change of binding energy between faces includes that of their potentials, and spectra wouldn't show it as it stands. Members can differ in their site and coverage, and their own records have the known errors."], "members": [{"member": "Ti(C₅Me₅)(OMe)₃", "note": "1s of surface O bonded to Ti, and to Ti of the species; its sort is unchecked against measurements", "r²SCAN": -0.01, "HSE06": -0.08, "PBEsol": 0.05}, {"member": "Ti(OMe)₄ monomer", "note": "1s of surface O bonded to 2 Ti, and to Ti of the species; its sort is unchecked against measurements", "r²SCAN": -0.38, "HSE06": -0.41, "PBEsol": -0.35}], "agreement": {"margin": 0.1, "all methods": {"on_each_member's_sign": {"agree": 1, "disagree": 0, "too_close_to_tell": 1}, "on_each_pair's_order": {"agree": 1, "disagree": 0}}, "HSE06 against r²SCAN": {"on_each_member's_sign": {"agree": 1, "disagree": 0, "too_close_to_tell": 1}, "on_each_pair's_order": {"agree": 1, "disagree": 0}, "mean_difference": -0.05, "mean_absolute_difference_as_percent_of_the_mean_size": 25.6, "mean_absolute_difference_in_changes_between_members_as_percent_of_their_mean_size": 10.8}, "PBEsol against r²SCAN": {"on_each_member's_sign": {"agree": 1, "disagree": 0, "too_close_to_tell": 1}, "on_each_pair's_order": {"agree": 1, "disagree": 0}, "mean_difference": 0.045, "mean_absolute_difference_as_percent_of_the_mean_size": 23.1, "mean_absolute_difference_in_changes_between_members_as_percent_of_their_mean_size": 8.1}}}]}